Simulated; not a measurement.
{"formula": "FeSc2TiO6", "space_group": "P1", "property": "effective masses", "method": {"name": "r²SCAN+U without spin–orbit coupling or phonons, as the bare bands' conductivity masses, averaged over each edge's carriers at 300 K", "program": "The DFT code and BoltzTraP2 26.3.1"}, "notes": ["A carrier's mass is the harmonic mean over directions.", "The distance to the next band is the least at one k-point, among the states within 0.1 eV of the edge.", "The moments are held in their order, which a real crystal may have lost at 300 K. Another order, even of nearly the same energy, can halve or double a heavy mass.", "Values are capped at 50 mₑ. A heavier mass is only rough, and the interpolation's noise can make it far too light.", "These masses can depend strongly on the U, and with the same U two codes differed by a quarter in one of our tests. Real carriers in such a crystal may hop as small polarons, which are left out.", "The remaining notes are on the crystal's structure and ground state.", "In our tests on oxides, the gap in r²SCAN with a U missed measured ones by 0.5 eV on average, and was about as often too wide as too narrow.", "r²SCAN+U can choose the wrong magnetic order, or give one to a crystal that really has none."], "caution": "Some of these results are doubtful; see the notes after them.", "values": {"electron_mass_mₑ": 7.9, "electron_masses_by_direction_mₑ": {"at 5° from a": 4.6, "at 27° from [011]": 9.0, "at 15° from [11−1]": 20}, "electron_density_of_states_mass_mₑ": 9.4, "effective_density_of_conduction_states_at_300_K_per_cm3": 7.3e+20, "distance_to_the_next_conduction_band_of_its_spin_eV": 0.01, "hole_mass_mₑ": 18, "hole_masses_by_direction_mₑ": {"along [011]": 6.5, "at 8° from [110]": "over 50", "at 10° from [101]": "over 50"}, "hole_density_of_states_mass_mₑ": 20, "effective_density_of_valence_states_at_300_K_per_cm3": 2.3e+21, "distance_to_the_next_valence_band_of_its_spin_eV": 1.05}, "structure": {"cell": {"a": 5.223, "b": 5.236, "c": 5.545, "alpha": 117.22, "beta": 90.99, "gamma": 119.59}, "sites": [["Fe", "1a", 0, 0, 0], ["Sc", "1a", 0.2163, 0.4323, 0.6403], ["Sc", "1a", 0.7182, 0.436, 0.14], ["Ti", "1a", 0.5098, 0.0167, 0.5169], ["O", "1a", 0.1431, 0.5616, 0.3366], ["O", "1a", 0.3226, 0.2151, 0.8153], ["O", "1a", 0.4086, 0.196, 0.3259], ["O", "1a", 0.6124, 0.9241, 0.8226], ["O", "1a", 0.7854, 0.9231, 0.3365], ["O", "1a", 0.8976, 0.4973, 0.8127]], "relaxed_in": "r²SCAN+U (U = 2.5 eV on Fe and 1.4 eV on Ti)", "starting_structure": "a calculated one from the Alexandria database"}, "ground_state": {"method": "r²SCAN+U", "program": "dft", "energy_above_hull_meV_per_atom": 24, "magnetic_order": "antiferromagnetic"}, "notes_on_the_results": {"notes": ["Holes: 6.50 mₑ along [011], 170 at 8° from [110] and 390 at 10° from [101], with a harmonic mean of 18.5. Their density-of-states mass, with all bands and valleys, is 20.2 mₑ. At the edge's own wavevector, the next band of its spin lies 1.28 eV lower. Among the states within 0.1 eV of the edge, that vertical distance falls to about 1.05 eV.", "The magnetic cell is twice as large as the crystal's primitive cell. That folds the bands, so the next band can be the same one, brought from another wavevector."], "on_the_method": {"known_error": "We have no test on magnets or on bands as narrow as its electrons' and holes', whose masses depend strongly on the functional and the U, and whose real carriers often hop as small polarons."}}, "run_times": {"this_property": ["r²SCAN+U single point with band energies, 6 runs (20 atoms, 196 k-points, spin-polarised): from 30 s (bands at 27 k-points) to 2.0 min (bands at 320 k-points) on 16 vCPUs (AMD EPYC), summing to 6.6 min.", "BoltzTraP2, band interpolation and Boltzmann transport (20 atoms, 14 bands, 430 irreducible k-points): 17 s on 4 vCPUs (AMD EPYC).", "Together these used 1.8 vCPU-hours."]}}